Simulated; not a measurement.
{"film": "amorphous InGaZnO₄ of low density (4.75 g/cm³)", "defect": "one F in place of an O", "series": "F atoms in place of O in amorphous InGaZnO₄ of low density (4.75 g/cm³), from site to site", "method": "Plane-wave PAW DFT in our DFT code, at the one k-point (¼, ¼, ¼) and at the film's own fixed lattice. r²SCAN found the structures, with the middle of a smooth cutoff at 330 eV in the searches and then at 540 eV. HSE06, DD-PBE0 and HISS are single points at those structures, at 510 eV. DD-PBE0 has 1/ε∞ = 0.337 of exact exchange, by the film's calculated ε∞, and HISS is a double range-separated hybrid. An even number of electrons was relaxed without spin, and then tested for a lower magnetic state in r²SCAN, but not in the hybrids. \"HSE06, relaxed\" is no single point, but has each structure converged again in HSE06. At each charge DFT relaxed starting structures about the site. Where a first round of those gave a form of the wanted sort, with an even number of electrons, a learned potential proposed more. The lowest form of that sort was taken, which needn't be the lowest in the cell. Where hops were searched, it then settled, step by step, into any lower minimum that it reaches with its charge kept, either over less than 0.2 eV or, if that minimum is no hop away, by a way no higher than its lowest hop. The film wasn't annealed about it. At +1 it's the ion F⁻ at the chosen O's site, or within 2.5 Å of it. At −1, r²SCAN searched for a form that traps two further electrons on metals, of which one lies within 4.2 Å of that site or of the ion. Where there is none, or the level (+1/−1) lies over the conduction edge, it's a shallow donor as far as this search shows, and any such trap is at most metastable. Its starts had the ion at or beside its site, so that form and level are for an ion that has had no time to diffuse away. Parting into a neutral vacancy and a distant ion is often lower, and is estimated apart, where both were calculated. That adds the vacancy's formation energy to that of the added ion that is its cell's lowest in r²SCAN, with no interaction or barrier. Charge 0 wasn't searched, since all three traps of one electron that we tested gave it to the band in a larger cell. A formation energy has the Fermi level at the same method's conduction edge, counts F from ½F₂ and O from ½O₂ at rest, and has Kumagai and Oba's correction for a charge's images. A level (q/q′) is the Fermi level at which those charges' lowest forms tie. Unless they say otherwise, levels are counted from the same method's conduction edge in the perfect cell, with its atoms at rest, so a positive one is in the band. The valence edge is that cell's highest filled level, and a level under it means that the holes would rather be in the band. Two charges' forms may lie at different places, and what is calculated from both then includes the energy of that move. The edges are from a 2×2×2 mesh through Γ. Electrons that spread over more than a quarter of the atoms are the band's, and give no value. Atoms' charges and spins, lengths and harmonic wavenumbers are r²SCAN's, the last with all but the defect's own atoms held. A free energy adds the ideal gases, those atoms' modes and an O₂'s spin states, less the chosen O's three modes for each O of the film that those atoms include or replace, and no other change in the film's vibrations or edges. To see whether the glass itself had relaxed, each of r²SCAN's forms was undone and relaxed, which can miss a gain. A form one hop away wasn't, and may include one. It's the end of a hop that was recorded, and others may end lower. In, Ga and Zn count as bonded to O, F or N within 2.65, 2.35 and 2.5 Å, and to Cl within 0.35 more. Two anions are bonded within 2.1 Å, or 2.3 with Cl. A metal's count of O leaves out an added O₂. Its bond to O is broken or made if it passes that length by 0.15 Å on both sides. Coordinates are in Å from the middle of the defect's anions, or from the O that has most of a lone hole, as are a form's distances to the chosen site and to other forms. The film's change leaves out any atom that is added or taken out, with its bonds.", "film's_making": "The film is modelled by 8 cubic, periodic and stoichiometric cells of 168 atoms, with no surface and no hydrogen of their own. A learned potential cooled each from a melt, at 10 K/ps from 1,900 to 700 K, in a swollen box that it then released, which left it less dense, with wider voids. r²SCAN relaxed the cells to zero pressure, though a cube keeps a shear stress of about 1 GPa, and aged them: it put a vacancy (neutral, and +2) or a proton at each O, or a hydride beside each metal atom, relaxed, undid that and relaxed again, and kept any form that was over 0.04 eV lower with no O–O or metal–metal bond. A wider search can still find lower ones. A sputtered or ALD film isn't made so, and its structure may differ.", "known_errors": "At 30 sites of ten such defects in three compositions, r²SCAN's search was repeated with up to twice the starts and other random shakes. Of their 55 forms, 51 kept their energy within 0.05 eV. The other four differed by 0.3 to 0.5 eV (20 to 35% of r²SCAN's mean gap), two each way, so a search can miss a lower form. The two that fell were among the five traps beside F or Cl, so the level (+1/−1) may well be too high, there by 0.15 eV. In cells four times as large, relaxed again in r²SCAN at the lower cutoff and with no new search, 55 formation energies moved by 0.13 eV, and 39 levels by 0.12 (root mean squares; both about 9% of that gap). Those of charged added O, of two holes and of two trapped electrons moved by up to 0.5. At the same structures, 16 r²SCAN levels differed in VASP by 0.04 eV, and 47 formation energies by 0.08 (root mean squares; 3 and 6% of that gap). From each method's conduction edge, 27 two-electron levels of added O, and of N, F or Cl in an O's place, lay on average 0.60 eV higher in r²SCAN than in the RPA with G₀W₀'s edge, and 0.42 higher in HSE06 (20 and 14% of G₀W₀'s gap). DD-PBE0's and HISS's differed from the RPA's by 2 and 4% of it (root mean squares).", "lab_check": "No energy or level of this defect in an amorphous film was compared with a measurement, so those and their trends with composition are unchecked. In crystals, the enthalpies of making ZnF₂ and GaF₃ from their metals' oxides and F₂, with O₂ given off, were compared with measured ones, at 298 K and with r²SCAN's harmonic modes. HSE06's were 2.5% off (0.05 eV for each F; a root mean square), within our bar of 0.2 eV, r²SCAN's and DD-PBE0's 3%, and HISS's 6%. In crystalline In₂O₃ and ZnO, r²SCAN's search found no form that traps further electrons. That agrees with measured films of In₂O₃ and (Mg,Zn)O, in which F is a shallow donor, though most of their F gives no carrier. HSE06's gap of amorphous InGaZnO₄ is 21% under measured ones, and DD-PBE0's and HISS's are 8 to 9% over.", "cell": {"atoms": "In24 Ga24 Zn24 O96", "side_Å": 13.71, "film's_density_g/cm³": 4.75}, "site": "cell 4, site 166 (GaZn3), an O that was chosen at random, apart from its cell's others", "that_O_in_the_perfect_film": {"its_metals_(and_how_many_O_each_has)": "Ga at 1.86 Å (4 O), Zn at 1.96 Å (4 O), Zn at 2.00 Å (4 O), Zn at 2.07 Å (4 O)", "Bader_charge_e": -1.29, "electron's_potential_energy_over_the_mean_at_O_eV": -0.28, "atoms_within_3.5_Å_of_it_xyz": "O 0.00 0.00 0.00; Ga 1.33 1.15 -0.59; Zn 0.49 -1.52 1.13; Zn -1.29 1.19 0.97; Zn -0.12 -0.67 -1.95; O 1.20 0.71 -2.38; O 2.87 0.89 0.33; O -0.73 -2.93 0.33; O -1.42 2.72 -0.26; O 1.21 -2.11 -1.97; O -2.47 0.09 2.00; O -0.22 2.48 2.05; O 0.06 -1.38 2.96; O 1.22 2.99 -0.79; O 2.44 -2.11 0.94"}, "cell's_gap_eV": {"r²SCAN": 1.08, "HSE06": 2.24, "DD-PBE0": 3.78, "HISS": 3.04, "HSE06, relaxed": 2.31}, "calculated_static_permittivity_in_the_correction": 8.0, "charges": [{"charge": "+1", "starting_structures": "26", "it_is": "a fluoride ion", "its_anions": [{"atom": "F", "its_metals_(and_how_many_O_each_has)": "Ga at 1.90 Å (3 O), Zn at 2.10 Å (3 O), Zn at 2.21 Å (3 O)", "Bader_charge_e": -0.79}], "from_the_chosen_site_Å": 0.23, "film's_change": {"furthest_move": "Zn by 0.41 Å"}, "atoms_within_3.5_Å_xyz": "F 0.00 0.00 0.00; Ga 1.31 1.14 -0.78; Zn 0.44 -1.78 1.02; Zn -1.51 1.28 0.98; Zn -0.08 -0.81 -2.55; O 1.09 0.64 -2.51; O 2.79 0.79 0.16; O -0.80 -2.93 0.04; O -1.50 2.62 -0.40; O -0.26 2.43 1.89; O -2.56 -0.02 1.83; O 0.00 -1.47 2.80; O 1.12 2.93 -1.00; O 2.36 -2.22 0.72; O 1.20 -2.19 -2.21", "its_own_atoms'_wavenumbers_cm⁻¹": [426, 266, 180], "formation_energy_eV": {"r²SCAN": -0.43, "HSE06": -0.2, "DD-PBE0": 0.38, "HISS": 0.08, "HSE06, relaxed": -0.16}, "of_which_the_images'_correction_in_r²SCAN_eV": 0.17, "to_add_for_a_free_energy_eV": {"against": "1 bar of F₂ and 0.2 bar of O₂", "100 °C": -0.08, "250 °C": -0.11, "400 °C": -0.14}}, {"charge": "−1", "starting_structures": "40, of which 24 shared their charge with a band, or had no bond to hold it", "it_is": "a fluoride ion, with two electrons trapped near it", "its_anions": [{"atom": "F", "its_metals_(and_how_many_O_each_has)": "Ga at 1.85 Å (3 O), Zn at 2.09 Å (3 O), Zn at 2.35 Å (2 O)", "Bader_charge_e": -0.79}], "trapped_electrons": {"of_the_highest_filled_level": "In with 3 O has 27% (and gains 0.79 e), Zn with 2 O has 15% (and gains 0.34 e)", "closest_of_those_metals": "In–Zn at 2.59 Å, against 3.02 in the perfect film"}, "from_the_chosen_site_Å": 0.79, "film's_change": {"furthest_move": "O by 1.89 Å", "move_over_0.5_Å": "5 O, 2 Zn and 1 In", "bonds_broken": "1 In–O and 1 Zn–O", "bonds_made": "2 Zn–O"}, "atoms_within_3.5_Å_xyz": "F 0.00 0.00 0.00; Ga 1.11 0.90 -1.18; Zn -1.71 1.13 0.40; Zn -0.88 -2.14 0.41; O -2.01 -1.51 -0.99; Zn -0.81 -1.01 -2.49; O 2.74 0.61 -0.49; O -0.58 2.42 1.40; O 0.44 0.47 -2.80; O -0.56 -1.81 2.20; O -1.69 2.49 -0.97; O -2.84 0.09 1.50; O 1.01 2.74 -1.39; Zn -1.76 -0.54 2.93", "its_own_atoms'_wavenumbers_cm⁻¹": [464, 256, 206], "trapped_electrons'_Kohn–Sham_level_from_the_conduction_edge_eV": {"r²SCAN": -0.35, "HSE06": -0.96, "DD-PBE0": -2.23, "HISS": -1.41, "HSE06, relaxed": -1.01}, "formation_energy_eV": {"r²SCAN": 0.73, "HSE06": 0.62, "DD-PBE0": 0.1, "HISS": 0.53, "HSE06, relaxed": 0.58}, "of_which_the_images'_correction_in_r²SCAN_eV": 0.11, "to_add_for_a_free_energy_eV": {"against": "1 bar of F₂ and 0.2 bar of O₂"}}], "between_the_charges'_forms_in_r²SCAN_Å": {"+1 and −1": 0.6}, "levels_from_the_conduction_edge_eV": {"(+1/−1)": {"r²SCAN": 0.58, "HSE06": 0.41, "DD-PBE0": -0.14, "HISS": 0.23, "HSE06, relaxed": 0.37}}, "stablest_of_these_charges_at_the_conduction_edge,_before_any_hop": {"r²SCAN": "+1", "HSE06": "+1", "DD-PBE0": "−1", "HISS": "+1", "HSE06, relaxed": "+1"}, "those_methods_agree_on_it": false, "notes": ["At charge −1, in r²SCAN, the highest filled level lies within 0.55 eV of the conduction edge, so in a larger cell the band may take its electrons.", "In r²SCAN, HSE06, HISS and relaxed HSE06 it's a shallow donor here, unless the ion can leave its site behind, and this form at −1 is at most metastable."], "note_on_the_runs": "A run of rough relaxations has up to four, with the time of all and the steps of the longest.", "run_times": ["rough r²SCAN relaxations of a search, in our DFT code, 28 runs (168 atoms): 105 to 2,129 s each on 4 vCPUs (AMD EPYC, Intel Xeon).", "relaxations with a learned potential, and not DFT (168 atoms): 5 s on one shared H100.", "r²SCAN relaxation and single point, in our DFT code, 2 runs (168 atoms): 409 to 527 s each on 8 vCPUs (Intel Xeon).", "single points in HSE06, DD-PBE0, HISS, with the search for lower states, in our DFT code, 3 runs (168 atoms): 43 to 52 s each on one H100.", "HSE06 relaxation and single point, in our DFT code, 3 runs (168 atoms): 27 to 31 s each on one H100.", "r²SCAN force constants by finite differences, in our DFT code, 3 runs (168 atoms): 276 to 586 s each on 8 vCPUs (AMD EPYC, Intel Xeon).", "the molecule F₂ in each method, with its modes, in our DFT code (2 atoms): 210 s on 8 vCPUs (Intel Xeon).", "the molecule O₂ in each method, in our DFT code (2 atoms): 75 s on one H200.", "rough r²SCAN relaxations of a search, in our DFT code (168 atoms): 8 s on one H200.", "r²SCAN relaxation and single point, in our DFT code (168 atoms): 14 s on one H200.", "single points in r²SCAN, HSE06, DD-PBE0, HISS, with the search for lower states, in our DFT code (168 atoms): 135 s on one H200.", "single points in HSE06, with the search for lower states, in our DFT code (168 atoms): 42 s on one H200."]}